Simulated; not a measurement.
{"formula": "ScFeIn2", "space_group": "Cmcm", "property": "electric field gradients and quadrupole couplings", "method": {"name": "r²SCAN", "program": "dft", "known_error": "In our tests on 74 crystals, none a known magnet or with a U, 83 quadrupole couplings lay typically 10% from the measured ones, but small ones can be far off, and in four salts with nearly degenerate d orbitals Fe's Mössbauer splittings were mostly 1.6 to 3 times too large."}, "notes": ["The gradients are for atoms at rest. Vzz is the tensor's principal value of largest size. A coupling is the size of eQVzz/h, for the isotope's tabulated quadrupole moment Q (Stone, IAEA, INDC(NDS)-0833, 2021).", "Spin–orbit coupling is left out, which can move the gradients at and beside In. In our tests it moved some heavy elements' by next to nothing, and Bi's in Bi₂Se₃ by over half.", "The gradients are those of the magnetic state, whose order, uneven filling of the orbitals or slight distortion can give a site a gradient or an asymmetry that the structure's symmetry forbids. Where it makes a site's atoms differ, the largest is given. An NQR line leaves out the hyperfine field of that order, which would split it.", "The remaining notes are on the crystal's structure and ground state.", "r²SCAN puts the magnetic metals Cr, Fe and Co too low in energy beside many of their compounds, so one that has been made can seem unstable, most of all where that element is among its competing phases.", "r²SCAN can give a metal moments that are too large, or that the real one lacks, and can choose the wrong order."], "caution": "Some of these results are doubtful; see the notes after them.", "structure": {"cell": {"a": 4.163, "b": 10.377, "c": 7.422}, "sites": [["Sc", "4c", 0, 0.0745, 0.25], ["Fe", "4c", 0, 0.7852, 0.25], ["In", "8f", 0, 0.3642, 0.0492]], "relaxed_in": "r²SCAN", "starting_structure": "a guess, made by putting other elements into a known structure and scaling its cell"}, "values": {"sites": {"Sc": {"Vzz_1e21_V_per_m2": 2.28, "asymmetry": 0.64, "isotope": "45Sc", "quadrupole_coupling_size_MHz": 12.1, "highest_NQR_line_MHz": 2.49}, "Fe": {"Vzz_1e21_V_per_m2": 4.93, "asymmetry": 0.77}, "In": {"Vzz_1e21_V_per_m2": 9.34, "asymmetry": 0.11, "Vzz_axis": "at 77° to its shortest bond (to Fe)", "isotope": "115In", "quadrupole_coupling_size_MHz": 174, "highest_NQR_line_MHz": 29.0}}}, "ground_state": {"method": "r²SCAN", "program": "dft", "energy_above_hull_meV_per_atom": 208, "magnetic_order": "ferromagnetic"}, "notes_on_the_results": {"notes": ["Among the atoms of In, Vzz lies along 2 different directions.", "By Löwdin's projections, In's p orbital along the axis of Vzz holds 0.77 electrons, and the two across it 0.90 each on average. These counts move charge from anions to cations, so they compare only between sites with like neighbours, and to about 0.03 electron. In our tests an imbalance of under 0.2 electron followed the gradient poorly.", "At Sc and Fe, a coarser mesh of k-points may change the gradient by up to a quarter, or by 0.04 × 10²¹ V/m² where it is small."]}, "run_times": {"this_property": ["r²SCAN single point with electric field gradients, 2 runs (8 atoms, spin-polarised): 48 s (1,344 k-points) and 87 s (2,520 k-points) on 16 vCPUs (AMD EPYC).", "r²SCAN single point (8 atoms, 576 k-points, spin-polarised): 33 s on 16 vCPUs (AMD EPYC).", "Together these used 45 vCPU-minutes."]}}